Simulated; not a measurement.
{"formula": "Na2ZnSiO4", "space_group": "Pna2_1", "property": "orbital make-up of the electronic states", "method": {"name": "r²SCAN, with Löwdin's projections of the states", "program": "our DFT code", "known_error": "In our tests on 61 crystals, our DFT code and VASP agreed within 0.05 eV on a centre and 1 point on a share nine times in ten, but another choice of orbitals often changes a share by 10 to 60% of itself, and typically moves a centre by 0.1 eV, or by 0.3 for an early metal's d and 0.7 for a metal's p."}, "notes": ["Our DFT code projects the states on free atoms' orbitals, made orthogonal by Löwdin's method, and our own script averages over energy, so counts and shares are approximate.", "A shell's centre is the mean energy of the middle 80% of its filled states, over all its element's atoms, and its marks are the means around their 10% and 90% points. Its count includes its share of the bonds, so a formally empty shell has one too.", "What a shell has below the lowest energy that is counted, as in the 2s bands of N, O and F, is left out, so its count can be short.", "In our tests against measurement (in arXiv:1505.05245 and arXiv:2007.11150), r²SCAN put the d states of Zn and Cd 1.6 to 3.2 eV too high.", "Energies are from the valence-band top, and states are counted down to −12 eV, or −17 for Zn 3d. A shell may have gaps between its marks, so its centre is a mean and needn't be a level. Weight in a distant band can pull a mark far out, and the centre too.", "The shares of the highest filled and the lowest empty state are means over any states that are degenerate with them. Those within 0.3 eV can differ, since a flatter band nearby can outweigh that state.", "The remaining notes are on the crystal's structure and ground state.", "The gap in r²SCAN is typically 20 to 30% too narrow, by our tests."], "caution": "Some of these results are doubtful; see the notes after them.", "structure": {"cell": {"a": 10.816, "b": 5.229, "c": 7.087}, "sites": [["Na", "4a", 0.0921, 0.2525, 0], ["Na", "4a", 0.1571, 0.7883, 0.2468], ["Zn", "4a", 0.1564, 0.7982, 0.7493], ["Si", "4a", 0.094, 0.3034, 0.498], ["O", "4a", 0.0533, 0.7623, 0.9727], ["O", "4a", 0.1094, 0.6132, 0.5248], ["O", "4a", 0.1455, 0.1649, 0.689], ["O", "4a", 0.1694, 0.2196, 0.3067]], "relaxed_in": "r²SCAN", "starting_structure": "a calculated one from the Materials Project"}, "values": {"filled_shells": {"Zn 3d": {"electrons_per_atom": 9.9, "centre_eV": -3.88, "lower_mark_eV": -5.0, "upper_mark_eV": -1.5}, "Si 3p": {"electrons_per_atom": 0.9, "centre_eV": -3.7, "lower_mark_eV": -5.0, "upper_mark_eV": -1.8}, "O 2p": {"electrons_per_atom": 5.3, "centre_eV": -2.23, "lower_mark_eV": -5.2, "upper_mark_eV": -0.3}}, "shares_within_0.3_eV_of_the_valence_band_top_percent": {"O 2p": 88, "Zn 3d": 10, "the rest": 2}, "shares_within_0.3_eV_of_the_conduction_band_bottom_percent": {"O 2p": 4, "the rest": 96}, "shares_of_the_highest_filled_state_percent": {"O 2p": 88, "Zn 3d": 11, "the rest": 1}, "shares_of_the_lowest_empty_state_percent": {"O 2p": 2, "the rest": 98}}, "ground_state": {"method": "r²SCAN", "program": "our DFT code", "energy_above_hull_meV_per_atom": 0, "magnetic_order": "none"}, "notes_on_the_results": {"notes": ["The rest of the states lies in shells that aren't named, such as most elements' outer s, or in no orbital, as between the atoms. At the conduction-band bottom it is so large that the named shells are a poor description. Most metals' empty p shells aren't projected on, so their neighbours' counts and shares take in part of that weight."]}, "run_times": {"this_property": ["Our DFT code, r²SCAN single point with density of states (32 atoms, 60 k-points, 440-point k-mesh for the density of states): 88 s on 16 vCPUs (AMD EPYC)."]}}